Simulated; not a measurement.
{"formula": "Tl2IBr", "space_group": "P4/mmm", "property": "refractive index and optical absorption", "method": {"name": "r²SCAN with spin–orbit coupling, by independent particles, with the shift that would give HSE06's gap without the coupling, and without excitons, local fields or phonons", "program": "dft", "known_error": "In our tests it missed 15 measured gaps of compounds of Tl, Pb or Bi by 0.4 eV on average, mostly too low, and eight refractive indices were 4% too high."}, "notes": ["Each transition is smeared by 0.1 eV, which limits how well an onset is placed.", "In our tests on five halides of Tl or Pb, HSE06's gap with the coupling was 0.4 to 1.0 eV narrower than the measured one.", "The remaining notes are on the crystal's structure and ground state.", "Without spin–orbit coupling, the gap in r²SCAN+rVV10 of a halide of Tl or Pb is typically about 10% too narrow.", "With spin–orbit coupling a gap in r²SCAN+rVV10 is usually too narrow, so it needn't be nearer the real one than the gap without."], "caution": "Some of these results are doubtful; see the notes after them.", "structure": {"cell": {"a": 4.806, "c": 6.802}, "sites": [["Tl", "1a", 0, 0, 0], ["Tl", "1d", 0.5, 0.5, 0.5], ["I", "1b", 0, 0, 0.5], ["Br", "1c", 0.5, 0.5, 0]], "relaxed_in": "r²SCAN+rVV10", "starting_structure": "a calculated one from the Open Quantum Materials Database"}, "values": {"refractive_index_at_long_wavelengths": 2.37, "electronic_permittivity": 5.64, "refractive_index_at_589_nm": 2.63, "refractive_index_at_589_nm_by_polarisation": {"across c": 2.64, "along c": 2.62}, "birefringence_at_long_wavelengths": 0.009, "birefringence_at_589_nm": 0.025, "abbe_number": null, "onset_of_direct_absorption_at_1_per_μm_eV": 2.33, "onset_above_band_gap_eV": 0.36, "onset_of_direct_absorption_at_10_per_μm_eV": 3.06, "direct_absorption_at_589_nm_per_μm": 0.27, "efficiency_of_an_ideal_solar_cell_0.5_μm_thick_by_direct_absorption_percent": 15.1}, "measured": ["Measured on Tl2BrI (phase not stated): refractive index 2.567 (at 589 nm)."], "ground_state": {"method": "r²SCAN+rVV10", "program": "dft", "energy_above_hull_meV_per_atom": 46, "magnetic_order": "none"}, "notes_on_the_results": {"notes": ["Every transition is moved up by 0.31 eV, which without the coupling would make the least direct gap 2.31 eV, as in HSE06. The coupling narrows r²SCAN's least direct gap by 0.33 eV, to 1.67 eV, which the shift makes 1.98 eV. It narrows r²SCAN's band gap by 0.33 eV, and the same change turns the 2.31 eV in HSE06 into 1.98 eV.", "Direct absorption that is under 1 per μm, but can still matter in a thick piece, begins at the least direct gap of 1.98 eV. The absorption at 589 nm is rough: near that height above the edge, a sum on this k-mesh without the coupling is up to 40% off the converged absorption. The absorption that is given below without the coupling is the converged one.", "The polarisations' onsets lie close together: their spread, from where one reaches 1 per μm to where all do, is 0.04 eV.", "Up to 9 eV, the mean ε₂, smoothed by 0.1 eV, has peaks of 10 at 4.5 eV and 3.4 at 8.6 eV.", "Light of 589 nm lies above the direct gap, so the index there is the real part of a complex one, which we haven't tested and which can change fast with the wavelength. The mean index rises by 0.2530 from 656 to 486 nm, for an Abbe number of 6.5, which doesn't count, since the crystal absorbs at or near those wavelengths.", "Sunlight (AM1.5G) offers 15.1 mA/cm² above the band gap of 1.98 eV, of which a film 500 nm thick on a mirror, with no reflection at its front, absorbs 9.8. With only the radiative loss of a perfect absorber with that gap, a film's efficiency would be 15.1%.", "Without the coupling, by the same functional and shift, absorption would reach 1 per μm at 2.81 eV, which is 0.50 eV above its band gap of 2.31 eV; the spread between polarisations would be 0.15 eV; the index at 589 nm would be 2.47; a film's efficiency would be 7.3%.", "The remaining notes are on the crystal's structure and ground state.", "Another structure of this formula, one from Alexandria in space group R-3m, lies 18 meV per atom below the crystal."]}, "run_times": {"this_property": ["r²SCAN single point, 2 runs (4 atoms): 4 s (256 k-points) and 5 s (64 k-points) on 4 vCPUs (Intel Xeon).", "r²SCAN single point with band energies, 2 runs (4 atoms, 64 k-points): 4 s (bands at 13 k-points) and 5 s (bands at 61 k-points) on 4 vCPUs (Intel Xeon).", "HSE06 single point (4 atoms, 64 k-points): 6 s on 16 vCPUs (Intel Xeon).", "r²SCAN+SOC single point with band energies (4 atoms, 64 k-points, with a search for the band edges over many further k-points): 6 s on 16 vCPUs (Intel Xeon).", "r²SCAN+SOC single point with independent-particle optics (4 atoms, 108 k-points, 13,500-point k-mesh for the optics, 104 bands): 3.3 min on 16 vCPUs (Intel Xeon).", "r²SCAN single point with independent-particle optics (4 atoms, 108 k-points, 13,500-point k-mesh for the optics, 52 bands): 22 s on 16 vCPUs (Intel Xeon).", "r²SCAN single point with independent-particle optics (4 atoms, 96 k-points, 48-point k-mesh for the optics, 52 bands, k·p interpolation between the k-points): 35 s on 4 vCPUs (Intel Xeon).", "Together these used 65 vCPU-minutes."]}}